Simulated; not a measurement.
{"formula": "C14H9BrN4O", "space_group": "C2/m", "property": "spin–orbit splittings at the band edges", "method": {"name": "r²SCAN with spin–orbit coupling", "program": "dft", "known_error": "In our tests on 11 semiconductors with no atom heavier than tellurium, r²SCAN's split-off energies were typically 5% under the measured ones (in Carrier and Wei, arXiv:cond-mat/0403409), while its gaps are usually too narrow, and its spin splittings have had only one test against measurement (Sakano et al., arXiv:1205.3005)."}, "notes": ["The bands, and so the gap, were made self-consistent with spin–orbit coupling, with no atom moved.", "The crystal has an inversion, which with time reversal keeps every level twofold, so no band's spins are split.", "The remaining notes are on the crystal's structure and ground state.", "In a crystal of molecules, the gap in r²SCAN+rVV10 was typically 35 to 45% narrower than by G₀W₀ in our tests."], "values": {"r²SCAN_gap_without_the_coupling_eV": 2.94, "r²SCAN_gap_with_the_coupling_eV": 2.94, "valence_top_at": "Γ", "conduction_bottom_at": "Γ", "valence_spin_splitting_meV": 0, "valence_spin_splitting_coefficient_α_eV_Å": 0, "conduction_spin_splitting_meV": 0, "conduction_spin_splitting_coefficient_α_eV_Å": 0}, "structure": {"cell": {"a": 15.066, "b": 6.282, "c": 13.146, "beta": 89.42}, "sites": [["C", "4i", 0.0006, 0, 0.1763], ["C", "4i", 0.0123, 0, 0.7184], ["C", "4i", 0.0722, 0, 0.8872], ["C", "4i", 0.0979, 0, 0.6781], ["C", "4i", 0.1591, 0, 0.8473], ["C", "4i", 0.1711, 0, 0.7418], ["C", "4i", 0.2338, 0, 0.9176], ["C", "4i", 0.2415, 0, 0.3259], ["C", "4i", 0.3037, 0, 0.1703], ["C", "4i", 0.3253, 0, 0.3681], ["C", "4i", 0.3287, 0, 0.9002], ["C", "4i", 0.364, 0, 0.9968], ["C", "4i", 0.3897, 0, 0.8142], ["C", "4i", 0.3982, 0, 0.3021], ["H", "4i", 0.0443, 0, 0.3316], ["H", "4i", 0.0677, 0, 0.1453], ["H", "4i", 0.0637, 0, 0.9691], ["H", "4i", 0.1084, 0, 0.5963], ["H", "4i", 0.1825, 0, 0.3739], ["H", "4i", 0.2377, 0, 0.7103], ["H", "4i", 0.4315, 0, 0.0227], ["H", "4i", 0.4599, 0, 0.8381], ["H", "4i", 0.4659, 0, 0.3297], ["O", "4i", 0.3727, 0, 0.7236], ["N", "4i", 0.2161, 0, 0.0169], ["N", "4i", 0.2297, 0, 0.2253], ["N", "4i", 0.2958, 0, 0.0635], ["N", "4i", 0.3871, 0, 0.2023], ["Br", "4i", 0.3418, 0, 0.5096]], "relaxed_in": "r²SCAN+rVV10", "starting_structure": "a measured one from the Crystallography Open Database"}, "ground_state": {"method": "r²SCAN+rVV10", "program": "dft", "energy_above_hull_meV_per_atom": 325, "magnetic_order": "none"}, "notes_on_the_results": {"notes": ["Without the coupling, neither edge is a threefold level that lies clear of the other bands, so no split-off energy is given."]}, "run_times": {"this_property": ["r²SCAN single point, 2 runs (58 atoms): 9 s (16 k-points) and 16 s (72 k-points) on 16 vCPUs (AMD EPYC).", "r²SCAN single point with band energies, 2 runs (58 atoms, 16 k-points): 7 s (bands at 10 k-points) and 13 s (bands at 51 k-points) on 16 vCPUs (AMD EPYC).", "r²SCAN+SOC single point with band energies (58 atoms, 16 k-points, with a search for the band edges over many further k-points): 15 s on 16 vCPUs (AMD EPYC).", "Together these used 16 vCPU-minutes."]}}